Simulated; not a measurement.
{"formula": "Tl2CuF4", "space_group": "I4/mmm", "property": "relaxed structure and formation energy", "method": {"name": "r²SCAN+U (U = 3 eV on Cu)", "program": "our DFT code", "known_error": "On oxides, oxysalts and halides of mono- and divalent Cu in our tests, each left out of the fit of its elements' energies, it missed measured formation enthalpies by 0.02 eV per atom on average. Its competing phases and elements may have used any of our builds. Put on one zero, their energies agreed within 0.13 meV per atom in nine of ten, but about one magnetic run in fifty ended in another state."}, "notes": ["A learned potential took the relaxation's first steps, and DFT finished it. No distortion of lower symmetry was looked for, except any that an order of spins or orbitals brings, so the crystal may be unstable against one.", "The values with spin–orbit coupling rest on a further run, with no atom moved and the spins started along c. All the others leave it out. In our tests on six compounds, our DFT code and VASP differed by 0.01 eV per atom on average in the coupling's effect on the formation energy.", "The hull is built from a list of measured and predicted phases of these elements, in the same method. Most of those were relaxed by a learned potential and then loosely by DFT, which in a few left the potential's cell as it was.", "The energies of the metals with a U, and of O₂, F₂ and Cl₂, each have a shift that is fitted to measured formation enthalpies.", "A label such as F1 counts that element's sites, in the structure's order.", "The formation energy is relative to hcp Tl, Cu's fitted energy and F₂'s fitted energy.", "The relaxed crystal is itself among the listed phases, one from the Materials Project.", "Its gap is called direct or indirect in the zone of the magnetic cell, which is twice as large as the crystal's primitive cell and folds its bands.", "In our tests on five chlorides and bromides, the gap in r²SCAN with a U was up to 1.5 eV too narrow. We have tested no fluoride, whose gap may be several eV too narrow.", "r²SCAN+U can choose the wrong magnetic order, or give one to a crystal that really has none.", "Where Cu is beyond divalent, the gap and the moments can be false: r²SCAN with a U gave both to LaCuO₃, whose films are paramagnetic metals (Wang et al., arXiv:2504.07369, 2025)."], "caution": "Some of these results are doubtful; see the notes after them.", "structure": {"cell": {"a": 4.182, "c": 13.538}, "sites": [["Tl", "4e", 0, 0, 0.3567], ["Cu", "2a", 0, 0, 0], ["F", "4c", 0, 0.5, 0], ["F", "4e", 0, 0, 0.1394]], "relaxed_in": "r²SCAN+U (U = 3 eV on Cu)", "before_relaxation": {"source": "a calculated one from the Materials Project", "space_group": "I4/mmm", "cell": {"a": 4.167, "c": 13.422}, "sites": [["Tl", "4e", 0, 0, 0.3554], ["Cu", "2a", 0, 0, 0], ["F", "4c", 0, 0.5, 0], ["F", "4e", 0, 0, 0.1411]]}}, "values": {"formation_energy_eV_per_atom": -1.927, "energy_above_hull_meV_per_atom": 7, "band_gap_eV": 2.25, "gap_is_direct": true, "least_direct_gap_eV": 2.25, "density_g_per_cm3": 7.69, "volume_Å3_per_atom": 16.91, "magnetic_order": "antiferromagnetic", "kind_of_order_is_decided_in_this_method": true, "net_moment_μB_per_formula_unit": 0.0, "formation_energy_with_spin_orbit_eV_per_atom": -1.872, "band_gap_with_spin_orbit_eV": 2.24, "dimensions_of_bonding": 3, "is_polar": false, "nearest_neighbours_Å": {"Cu–F": 1.89, "Tl–F": 2.85}, "neighbours": {"Tl": "9 F (4 at 2.85, 1 at 2.94 and 4 at 2.96 Å)", "Cu": "6 F (2 at 1.89 and 4 at 2.09 Å) [CuF₆ octahedron, uneven bonds]", "F1": "2 Cu at 2.09 Å (180° apart) and 4 Tl at 2.85 Å", "F2": "1 Cu at 1.89 Å and 5 Tl (1 at 2.94 and 4 at 2.96 Å)"}, "shortest_distances_of_other_pairs_Å": {"Tl–Cu": 3.54, "Tl–Tl": 3.88}, "lowest_mixture_of_other_formulas": [{"formula": "TlCuF3", "space_group": "I4/mcm", "share_of_atoms": 0.714, "formation_energy_eV_per_atom": -1.937, "structure_is_from": "our own calculations"}, {"formula": "TlF", "space_group": "Pbcm", "share_of_atoms": 0.286, "formation_energy_eV_per_atom": -1.893, "structure_is_from": "the Materials Project"}], "energy_above_that_mixture_meV_per_atom": -3}, "notes_on_the_results": {"notes": ["Through its 9 F, Tl shares faces with 5 Tl and 4 Cu, edges with 4 Tl, and corners with 8 Tl and 1 Cu. Through its 6 F, Cu shares faces with 8 Tl, and corners with 2 Tl and 4 Cu (Cu–F–Cu 180°).", "The crystal lies 7 meV per atom above another structure of this formula, one from our own calculations in space group Cmce. That structure has a formation energy of −1.934 eV per atom and 16.9 Å³ per atom, and is listed with 14 atoms in its primitive cell. On its own mesh of k-points, that structure's gap is 2.9 eV in r²SCAN+U (a full calculation may find another magnetic order, and a gap that differs by about 1 eV).", "Occupations of the d shells' natural orbitals, out of 1 for each spin, with U = 3 eV on Cu: Cu, majority 1.00 × 3, 0.99 × 2 and minority 1.00 × 3, 0.99, 0.21.", "The electrons with a U may settle in several states, and this is the lowest that a search found in this cell."]}, "run_times": {"relaxation_and_ground_state": ["Our DFT code, r²SCAN+U single point, 9 runs: from 4 s (7 atoms, 72 k-points, light settings) to 11 s (14 atoms, 36 k-points, spin-polarised, light settings) on 4 vCPUs, summing to 61 s.", "Our DFT code, r²SCAN+U search for the lowest filling of the orbitals, 2 runs (spin-polarised, light settings): 9 s (7 atoms, 32 k-points) and 11 s (14 atoms, 3×3×3 k-mesh) on 4 vCPUs (Intel Xeon).", "Our DFT code, r²SCAN+U relaxation (7 atoms, 72 k-points, spin-polarised, 7 steps): 16 s on 4 vCPUs (AMD EPYC).", "Our DFT code, r²SCAN+U relaxation, 2 runs (spin-polarised): 4 s (7 atoms, 400 k-points, 2 steps) and 23 s (14 atoms, 200 k-points, 4 steps) on 16 vCPUs.", "Our DFT code, r²SCAN+U single point with band energies, 2 runs (14 atoms, 200 k-points, spin-polarised): 14 s (bands at 11 k-points) and 15 s (bands at 63 k-points) on 16 vCPUs (Intel Xeon).", "Our DFT code, r²SCAN+U single point with band energies (14 atoms, 36 k-points, bands at 11 k-points, spin-polarised): 16 s on 4 vCPUs (Intel Xeon).", "Our DFT code, r²SCAN+U+SOC single point with band energies (14 atoms, 36 k-points, bands at 11 k-points): 11 s on 16 vCPUs (Intel Xeon).", "Together these used 25 vCPU-minutes."]}}